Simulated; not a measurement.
{"formula": "Y2RuPtC", "space_group": "P4/mmm", "property": "orbital make-up of the electronic states", "method": {"name": "r²SCAN, with Löwdin's projections of the states", "program": "our DFT code", "known_error": "In our tests on 61 crystals, our DFT code and VASP agreed within 0.05 eV on a centre and 1 point on a share nine times in ten, but another choice of orbitals often changes a share by 10 to 60% of itself, and typically moves a centre by 0.1 eV, or by 0.3 for an early metal's d and 0.7 for a metal's p."}, "notes": ["Our DFT code projects the states on free atoms' orbitals, made orthogonal by Löwdin's method, and our own script averages over energy, so counts and shares are approximate.", "A shell's centre is the mean energy of the middle 80% of its filled states, over all its element's atoms, and its marks are the means around their 10% and 90% points. Its count includes its share of the bonds, so a formally empty shell has one too.", "Energies are from the Fermi level, and states are counted down to −12 eV, or −17 for Y 4d and C 2p. A shell may have gaps between its marks, so its centre is a mean and needn't be a level. Weight in a distant band can pull a mark far out, and the centre too.", "Densities of states are of both spins, and are converged to about 5%, except beside narrow peaks and in dips. Those at the Fermi level are averaged over about 0.1 eV, so beside a steep edge they take in its tail.", "The rest of the states lies in shells that aren't named, such as most elements' outer s, or in no orbital, as between the atoms. Most metals' empty p shells aren't projected on, so their neighbours' counts and shares take in part of that weight.", "The d shell of Y is wide enough to take in part of the neighbours' states, so its weight in the filled states and at the Fermi level can be too high.", "These states are calculated without spin–orbit coupling, which would split Pt 5d."], "caution": "The crystal's structure or ground state is in some doubt; see the notes after the results.", "structure": {"cell": {"a": 4.92, "c": 3.823}, "sites": [["Y", "2e", 0, 0.5, 0.5], ["Ru", "1a", 0, 0, 0], ["Pt", "1c", 0.5, 0.5, 0], ["C", "1b", 0, 0, 0.5]], "relaxed_in": "r²SCAN", "starting_structure": "a calculated one from the Alexandria database"}, "values": {"filled_shells": {"Y 4d": {"electrons_per_atom": 1.9, "centre_eV": -2.66, "lower_mark_eV": -6.2, "upper_mark_eV": -0.6}, "Ru 4d": {"electrons_per_atom": 7.1, "centre_eV": -2.52, "lower_mark_eV": -5.3, "upper_mark_eV": -0.9}, "Pt 5d": {"electrons_per_atom": 9.1, "centre_eV": -2.92, "lower_mark_eV": -3.6, "upper_mark_eV": -1.8}, "C 2p": {"electrons_per_atom": 3.2, "centre_eV": -3.54, "lower_mark_eV": -5.6, "upper_mark_eV": -0.9}}, "states_at_the_fermi_level_per_eV_per_atom": 0.43, "mean_states_per_eV_per_atom_in_ranges_from_the_fermi_level": {"−1.5 to 0 eV": 0.63, "−0.3 to 0 eV": 0.46, "0 to 0.3 eV": 0.48, "0 to 1.5 eV": 0.46}, "shares_at_the_fermi_level_percent": {"Ru 4d": 29, "Y 4d": 29, "Pt 5d": 16, "C 2p": 11, "the rest": 15}, "states_at_the_fermi_level_per_eV_per_atom_of_its_element": {"Y 4d": 0.31, "Ru 4d": 0.63, "Pt 5d": 0.35, "C 2p": 0.24}}, "ground_state": {"method": "r²SCAN", "program": "our DFT code", "energy_above_hull_meV_per_atom": 95, "magnetic_order": "antiferromagnetic", "kind_of_order_is_decided_in_this_method": false}, "notes_on_the_results": {"notes": ["Within 1.5 eV of the Fermi level the density of states, per eV and atom and averaged over about 0.1 eV, is highest (1.31) at the lower end of that range. Within 1.5 eV of the Fermi level it is lowest (0.33) at +0.95 eV.", "The remaining notes are on the crystal's structure and ground state.", "The magnetic order is undecided, since the lowest states are too close to rank with confidence. Only some starts reach its moments, and DFT often gives such a metal moments that the real one lacks, so this one's may not be real."]}, "run_times": {"this_property": ["Our DFT code, r²SCAN single point with density of states, 2 runs (10 atoms, 1,700-point k-mesh for the density of states, spin-polarised): 27 s (225 k-points) and 64 s (896 k-points) on 16 vCPUs (Intel Xeon)."]}}